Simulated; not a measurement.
{"formula": "Nb2VSe6", "space_group": "P-1", "property": "altermagnetism and spin splitting", "method": {"name": "r²SCAN+rVV10", "program": "dft", "known_error": "Its classing of a given order agreed with a second analysis for all 137 antiferromagnets in our tests, so it is as sure as the calculated order and structure."}, "notes": ["These values belong to the calculated collinear order, which may well not be the real one, and another order would have others.", "The remaining notes are on the crystal's structure and ground state.", "Without a U, r²SCAN+rVV10 can turn an insulating sulfide or selenide with moments into a metal, as r²SCAN did GaV₄S₈ in our tests, though most such metals had no gap in HSE06 either.", "r²SCAN+rVV10 can give a metal moments that are too large, or that the real one lacks, and can choose the wrong order."], "caution": "The crystal's structure or ground state is in some doubt; see the notes after the results.", "values": {"is_altermagnet": false, "largest_spin_moment_within_a_sphere_μB": 1.85}, "structure": {"cell": {"a": 3.514, "b": 7.555, "c": 8.337, "alpha": 71.64, "beta": 78.08, "gamma": 89.8}, "sites": [["Nb", "2i", 0.3848, 0.685, 0.3005], ["V", "1a", 0, 0, 0], ["Se", "2i", 0.1598, 0.0766, 0.6713], ["Se", "2i", 0.1678, 0.5801, 0.6579], ["Se", "2i", 0.4892, 0.2459, 0.014]], "relaxed_in": "r²SCAN+rVV10", "starting_structure": "a calculated one from the Alexandria database"}, "ground_state": {"method": "r²SCAN+rVV10", "program": "dft", "energy_above_hull_meV_per_atom": 32, "magnetic_order": "antiferromagnetic"}, "notes_on_the_results": {"notes": ["In the calculated order, spins are opposed in all of the V–V pairs at 3.51 Å. The real crystal's pattern can be another.", "It isn't an altermagnet, since a translation takes one spin's atoms to the other's, which makes the two spins' bands the same at every k-point. None of the orders that were searched is one.", "The remaining notes are on the crystal's structure and ground state.", "The crystal's relaxation began in space group C2/m with 9 atoms in the primitive cell, and didn't keep that symmetry.", "Against the structure on which the magnetic orders were first compared, the lowest one's relaxation strains the crystal by up to 1.8% and shifts atoms by up to 0.18 Å."]}}